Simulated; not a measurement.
{"formula": "MnSc2TiO6", "space_group": "P2_1/c", "property": "magnetic ground state among collinear orders", "method": {"name": "r²SCAN+U (U = 1.7 eV on Mn and 1.4 eV on Ti)", "program": "dft", "known_error": "On oxides and halides with a U in our tests, it told rightly whether a magnet has a net moment or is an antiferromagnet in 158 of 184, missed measured ordered moments by 0.3 μB on average, and gave an order to 10 of 11 that really have none. Its competing phases and elements may have used any of our builds. Put on one zero, their energies agreed within 0.13 meV per atom in nine of ten, but about one magnetic run in fifty ended in another state."}, "notes": ["The moments are spins alone, and a site's is that within a sphere whose radius is about 0.4 of its atom's shortest bond.", "In our tests on oxides of divalent Mn or Ni, the gap in r²SCAN with a U was mostly too narrow, by up to 1.8 eV."], "caution": "Some of these results are doubtful; see the notes after them.", "structure": {"cell": {"a": 5.129, "b": 5.426, "c": 9.223, "beta": 122.31}, "sites": [["Mn", "2a", 0, 0, 0], ["Sc", "4e", 0.2103, 0.0557, 0.7287], ["Ti", "2d", 0.5, 0, 0.5], ["O", "4e", 0.1364, 0.1745, 0.4507], ["O", "4e", 0.2236, 0.7068, 0.3977], ["O", "4e", 0.4213, 0.0921, 0.2724]], "relaxed_in": "r²SCAN+U (U = 1.7 eV on Mn and 1.4 eV on Ti)", "starting_structure": "a calculated one from the Open Quantum Materials Database"}, "values": {"magnetic_order": "antiferromagnetic", "kind_of_order_is_decided_in_this_method": true, "net_moment_μB_per_formula_unit": 0.0, "site_moments_μB": {"Mn": [4.06, -4.06]}, "list_of_orders": [{"order": "the ground state's order (spins opposed in all of the Mn–Mn pairs at 5.13 Å, none at 5.35 Å, none at 5.43 Å and all at 5.45 Å)", "energy_meV_per_magnetic_atom": -2.3}, {"order": "spins opposed in none of the Mn–Mn pairs at 5.13 Å, half at 5.35 Å, all at 5.43 Å and half at 5.45 Å", "energy_meV_per_magnetic_atom": -2.2}, {"order": "spins opposed in all of the Mn–Mn pairs at 5.13 Å, half at 5.35 Å, none at 5.43 Å and half at 5.45 Å", "energy_meV_per_magnetic_atom": -1.3}, {"order": "spins opposed in all of the Mn–Mn pairs at 5.13 Å, half at 5.35 Å, all at 5.43 Å and half at 5.45 Å", "energy_meV_per_magnetic_atom": -1.1}, {"order": "parallel spins", "energy_meV_per_magnetic_atom": 0}]}, "ground_state": {"method": "r²SCAN+U", "program": "dft", "energy_above_hull_meV_per_atom": 74}, "notes_on_the_results": {"notes": ["By their coarse meshes of k-points, the list's energies can be several meV off.", "Spins are opposed in all of the Mn–Mn pairs at 5.13 Å and in none at 5.35 Å. The spins form alternating (100) layers, 4.3 Å apart.", "This is the lowest state found from eight collinear starts. The list's distances and energies, per Mn, are from rougher runs with fewer k-points, on the structure relaxed from parallel spins. With the full k-points, and relaxed only where that promised a gain, this state lies 2.3 meV per Mn below parallel spins. Relaxing this order promised next to no gain, so its structure is the one to which the parallel start relaxed. The list leaves out further states, from −1.0 up."]}}